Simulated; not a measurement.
{"formula": "NaAl11O17", "space_group": "P6_3/mmc", "property": "the elastic constants, and the bulk, shear and Young's moduli", "method": {"name": "small strains, starting from the crystal as relaxed in BLYP", "program": "our DFT code", "run_in": "BLYP", "as_run": ["Our DFT code strained the relaxed crystal, in BLYP."], "in_general": "The cell is strained slightly along each independent direction, its atoms are relaxed, and the elastic constants are read from the stresses, in the ground state's own method and magnetic order. The moduli are Hill's means for a dense polycrystal at 0 K. They say how a perfect crystal gives at first, and nothing of when it yields or breaks. Our DFT code, VASP or ABINIT gives the forces and stresses, and our own scripts fit the constants to them. Outside our DFT code they also relax the atoms, and they correct VASP's stress for its cutoff.", "caveats": ["Real β-alumina has extra Na and O, disordered in its conducting planes. This is the ideal NaAl₁₁O₁₇."]}, "notes": ["Our DFT code strained the relaxed crystal, in BLYP."], "caution": "Some of these results are doubtful; see the notes after them.", "structure": {"cell": {"a": 5.682, "c": 22.914}, "sites": [["Na", "2c", "1/3", "2/3", 0.25], ["Al", "2a", 0, 0, 0], ["Al", "4f", "1/3", "2/3", 0.5243], ["Al", "4f", "1/3", "2/3", 0.6758], ["Al", "12k", 0.1678, 0.3356, 0.1072], ["O", "2d", "1/3", "2/3", 0.75], ["O", "4e", 0, 0, 0.1406], ["O", "4f", "1/3", "2/3", 0.056], ["O", "12k", 0.1578, 0.3156, 0.5496], ["O", "12k", 0.4969, 0.9938, 0.1463]], "relaxed_in": "BLYP", "starting_structure": "a calculated one from the Materials Project"}, "values": {"bulk_modulus_in_GPa": null, "shear_modulus_in_GPa": null, "Young's_modulus_in_GPa": null}, "notes_on_the_results": {"notes": ["Stiffness: a strain of about 1% moves atoms by up to 0.49 Å, too far for the stresses to be taken as linear in it, so there are no reliable elastic constants. The crystal is very soft along that motion, or unstable. Atoms of the site Na move furthest, one of them roughly along [1−10], under the strain ε₁ = +0.3%, ε₂ = +0.8%, ε₄ = +0.8%, ε₅ = −1.3%, ε₆ = +0.9% (x along a and y in the plane of a and b).", "A linear fit to the stresses all the same gives, in GPa, C₁₁ = 296, C₁₂ = 124, C₁₃ = 58.0, C₃₃ = 247, C₄₄ = 39.2 (atoms relaxed under strains of about 1%, x along a and y in the plane of a and b). Hill's mean of those gives a bulk modulus of 144 GPa and a shear modulus of 66.4 GPa. These numbers may be far off, and don't count as results."]}, "run_times": {"this_calculation": ["Our DFT code, BLYP relaxation in a fixed cell for the elastic constants, 4 runs (58 atoms, 50 k-points): from 17 s (4 steps) to 68 s (9 steps) on 16 vCPUs (AMD EPYC), summing to 2.3 min."]}}